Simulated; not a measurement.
{"formula": "Hf2Ni3CuIn2", "space_group": "P3m1", "property": "Bader charges", "method": {"name": "r²SCAN, with Bader's analysis of the density", "program": "our DFT code", "known_error": "In our tests on over 100 crystals, our DFT code's and VASP's mean charges of an element differed by 0.01 e in the median, and by about 0.3 e at most, in perchlorates, where our DFT code's match a calculation with all the electrons."}, "notes": ["A Bader charge is not an oxidation state: in a salt it's usually smaller, and in an alloy it also counts how the atoms share the space.", "Our own script averages the atoms' charges, and gives any maximum of the density on a bond between two like atoms of a non-metal or metalloid to those atoms.", "Electrons between the atoms, as in an electride, count as an atom's unless the density has a maximum there.", "The values leave out spin–orbit coupling."], "structure": {"cell": {"a": 4.291, "c": 7.953}, "sites": [["Hf", "1a", 0, 0, 0], ["Hf", "1b", "1/3", "2/3", 0.4872], ["Ni", "1a", 0, 0, 0.3341], ["Ni", "1a", 0, 0, 0.6547], ["Ni", "1b", "1/3", "2/3", 0.1477], ["Cu", "1b", "1/3", "2/3", 0.8356], ["In", "1c", "2/3", "1/3", 0.2434], ["In", "1c", "2/3", "1/3", 0.7317]], "relaxed_in": "r²SCAN", "starting_structure": "a calculated one from the Open Quantum Materials Database"}, "values": {"mean_charges_e": {"Hf": 1.62, "Ni": -0.89, "Cu": -0.68, "In": 0.06}, "mean_basin_volumes_Å3": {"Hf": 14.4, "Ni": 15.4, "Cu": 15.1, "In": 18.3}}, "ground_state": {"method": "r²SCAN", "program": "our DFT code", "energy_above_hull_meV_per_atom": 33, "magnetic_order": "none"}, "run_times": {"this_property": ["Our DFT code, r²SCAN single point with Bader charges (8 atoms, 972 k-points): 79 s on 4 vCPUs (AMD EPYC)."]}}